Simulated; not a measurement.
{"formula": "Mn2As", "space_group": "Pnma", "property": "plasma frequency and Fermi velocity", "method": {"name": "r²SCAN", "program": "The DFT code and BoltzTraP2 26.3.1", "known_error": "In our tests on 28 metals, its plasma frequencies missed the measured ones by 13% in the median and were mostly too high, most of all in the magnets Fe and FeSn, at 1.7 and 2.6 times the measured."}, "notes": ["BoltzTraP2 interpolated the bands from 1274 irreducible k-points. The sums over the Fermi surface are at 300 K, without spin–orbit coupling. The plasma frequency is Drude's, unscreened. All electrons are taken to have one mean free path λ, which isn't calculated. Correlations that make electrons heavier are left out.", "These are the figures of the magnetic order that is given, and can change much with that order.", "The remaining notes are on the crystal's structure and ground state.", "r²SCAN can give a metal moments that are too large, or that the real one lacks, and can choose the wrong order.", "r²SCAN's large moments on Mn made several metals' volumes over 5% too large in our tests."], "caution": "The crystal's structure or ground state is in some doubt; see the notes after the results.", "structure": {"cell": {"a": 6.616, "b": 3.802, "c": 7.313}, "sites": [["Mn", "4c", 0.0362, 0.25, 0.1807], ["Mn", "4c", 0.1299, 0.25, 0.5593], ["As", "4c", 0.2409, 0.25, 0.8768]], "relaxed_in": "r²SCAN", "starting_structure": "a calculated one from the Open Quantum Materials Database"}, "values": {"plasma_frequency_eV": 1.7, "rms_fermi_velocity_1e5_m_per_s": 2.44, "resistivity_times_mean_free_path_1e-16_ohm_m2": 44.7, "lowest_plasma_frequency_eV": 1.43, "highest_plasma_frequency_eV": 2.01, "resistivity_times_mean_free_path_along_best_axis_1e-16_ohm_m2": 32.7, "resistivity_times_mean_free_path_along_worst_axis_1e-16_ohm_m2": 61.7, "spin_polarisation_of_current_percent": 36}, "ground_state": {"method": "r²SCAN", "program": "dft", "energy_above_hull_meV_per_atom": 30, "magnetic_order": "ferrimagnetic", "kind_of_order_is_decided_in_this_method": false}, "notes_on_the_results": {"notes": ["The plasma frequency is 2.01 eV along b, 1.61 along c and 1.43 along a, with a root mean square of 1.70.", "The resistivity times λ is 32.7 × 10⁻¹⁶ Ω m² along b, 49.2 along c and 61.7 along a, with a harmonic mean of 44.7.", "The mean plasma frequency is 1.40 eV for the majority spin and 0.96 eV for the minority spin, which add in squares. In these sums the two spins have 0.21 and 0.07 states per eV and atom, with root-mean-square velocities of 2.33 and 2.73 × 10⁵ m/s. With one relaxation time, the current's spin polarisation is 36%, in favour of the majority spin.", "The remaining notes are on the crystal's structure and ground state.", "The crystal lies 30 meV per atom above another structure of this formula, a measured one (COD 9008324) in space group P4/nmm.", "The magnetic order is undecided, since the lowest states are too close to rank with confidence."]}, "run_times": {"this_property": ["r²SCAN single point with band energies, 9 runs (12 atoms, 500 k-points, spin-polarised): from 34 s (bands at 204 k-points) to 99 s (bands at 320 k-points) on 16 vCPUs (Intel Xeon), summing to 8.0 min.", "BoltzTraP2, band interpolation and Boltzmann transport, 4 runs (12 atoms, 13 bands): from 4 s (84 irreducible k-points) to 12 s (1,274 irreducible k-points) on 4 vCPUs (AMD EPYC), summing to 26 s.", "Together these used 2.2 vCPU-hours."]}}